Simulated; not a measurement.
{"material": "amorphous SiO₂/largely crystalline HfO₂ with an oxide layer of 50% Ge and 50% La, at 3.6×10¹⁴ cations/cm²", "family": "thinner and thicker dipole layers between amorphous silica and largely crystalline hafnia", "design": {"dopant": "La", "codopant": "Ge", "share": 50, "cations": 4}, "added_cations_1e14_per_cm2": {"Ge": 1.81, "La": 1.81}, "method": "Learned potentials made this structure. NEP89 quenched the two films, and PET-MAD relaxed them, and then, with every mass set to 25 u, melted the middle of the stack at 5000 K, held it at 3200 K for 4.5 ps, cooled it to 1400 K in 9 ps and then to 100 K, and relaxed it. r²SCAN at 500 eV (PAW, Γ point, dipole correction) then relaxed it for up to 12 steps, towards 0.12 eV/Å. Atoms tagged 0 stayed where the potentials put them, and those tagged 2 moved as one body. The undoped stacks' and crystalline oxides' values were calculated beforehand in the DFT code, with the same PAW files. A threshold shift is the vacuum step of a blank, which is the same stack with a layer of HfO₂, less this stack's. The blank's layer has as many cations as this one. What HSE06 adds to the blank is taken from a blank with eight. No cell was tested for whether bonds still join the silica to the hafnia.", "check_against_measurements": "At this dose the method failed its check. With La, Al and Y, mean shifts from the blank were 0.165 V off, where predicting no shift gives 0.166, though the three came out in the measured order. From the stack with no layer, which wasn't the check's zero, they were 0.05 V off. The measured values were interpolated or scaled from other doses, and the other elements and quantities are unchecked at this one. No measured shift was compared for Ge. Measured with La alone, in other stacks: −55 mV for each 10¹⁴/cm² (Suarez-Segovia et al., IEEE Electron Device Letters), and −0.35 V from a cap of unknown dose (Sato et al., VLSI Symposium 2008).", "limits": "There is no silicon channel, gate metal or fixed charge, and the layer was put at the interface by hand. The potentials have no explicit long-range electrostatics. PET-MAD's energies favour large dipoles more than r²SCAN's do, so it probably exaggerates differences between layers. The slab's free faces can set its gap. The melt's height is fixed by an assumed volume for each oxide, which the added thickness mostly repeats.", "note": "This is one small glass. Its step scatters from glass to glass by 0.6 to 1.2 V, depending on the layer, so only the mean of many is a prediction. A state's shares are as the DFT code divides it among the atoms, and another division would give other shares.", "zero_of_the_shifts": "The blank only adds HfO₂ to HfO₂, which should shift nothing, yet its vacuum step lies 0.21 ± 0.05 V from that of the stack with no layer, for an unknown cause. So the zero of these shifts is unsure by about that much, and those from the blank were mostly more negative than the measured ones.", "threshold_shift_of_all_cells_V": {"mean": -0.225, "standard_error": 0.069, "cells": 127, "mean_from_the_stack_with_no_layer": -0.007}, "r2SCAN": {"vacuum_step_hafnia_less_silica_eV": -0.973, "slab_gap_eV": 3.885, "highest_filled_state_shares": {"O": 0.95, "Si": 0.0, "Hf": 0.01, "La": 0.03, "Ge": 0.01}, "lowest_empty_state_shares": {"O": 0.4, "Si": 0.0, "Hf": 0.57, "La": 0.0, "Ge": 0.02}, "threshold_shift_V": -0.623, "largest_force_left_eV_per_angstrom": 0.077, "dopants": {"Ge": {"effective_coordination_number": 4.5, "oxygen_bond_angstrom": 1.824, "share_of_its_oxygens_on_Si": 0.0, "share_of_its_oxygens_on_Hf": 1.0}, "La": {"effective_coordination_number": 5.26, "oxygen_bond_angstrom": 2.42, "share_of_its_oxygens_on_Si": 0.45, "share_of_its_oxygens_on_Hf": 0.73}}, "Si_O_Si_bridges": 42, "oxygens_on_one_Si": 12, "O_O_bonds": 0}, "structure_from_the_learned_potentials": {"cell_angstrom": [10.5, 10.5, 28.0], "elements": "O O Si O O O O O O Si Si O Si Si Si O O O Si O O O Si O O O Si Si O O Si O O O Si O Si O O Si O O O O O Si O Si O Si Si O O Si Si Si O O O O O Si O O O O Si Si O O O O Hf O O Hf Hf O O Hf O O O Hf O O O O O O O O O Hf O O O Hf Hf O O Hf O Hf O O Hf O Hf O Hf O O O Hf O Hf Hf O O O O O Hf Hf O Hf Hf Hf Hf O O O O O O Hf O O O O Hf O O La O Ge Ge O O O O O La O", "tags": "01111011100000101111101111100001011011100010001001100011011011101101010121122121111122211211222211222111122221212111122222112112111111221122222211111111111", "positions_angstrom": [[4.499, 5.243, 8.119], [1.994, 2.366, 9.68], [5.103, 3.694, 12.4], [4.262, 0.393, 16.737], [2.747, 8.266, 12.005], [5.368, 9.921, 7.948], [2.94, 0.587, 11.704], [0.258, 1.245, 11.288], [8.988, 6.073, 13.82], [0.792, 3.009, 8.769], [7.914, 2.068, 6.495], [8.447, 5.785, 8.628], [2.76, 0.124, 5.754], [0.438, 2.083, 5.984], [7.768, 6.447, 9.933], [2.792, 8.955, 5.341], [7.385, 8.073, 16.674], [8.78, 6.17, 11.16], [1.967, 8.723, 18.191], [5.297, 8.383, 11.687], [7.94, 8.169, 12.655], [0.823, 3.657, 5.6], [3.866, 8.145, 10.855], [5.964, 1.202, 9.908], [6.336, 5.74, 10.007], [8.149, 2.029, 11.151], [1.892, 1.641, 11.166], [3.788, 9.513, 8.142], [1.086, 4.467, 8.05], [6.609, 2.054, 5.49], [2.963, 7.455, 6.172], [3.876, 6.652, 10.24], [4.731, 3.863, 5.864], [5.706, 2.149, 12.295], [4.782, 5.392, 9.763], [4.02, 1.155, 5.336], [2.424, 2.89, 13.687], [7.396, 10.483, 17.179], [7.428, 8.075, 10.103], [8.201, 5.135, 7.171], [9.337, 1.757, 5.742], [6.716, 5.608, 6.602], [9.78, 3.492, 12.498], [8.079, 3.522, 7.199], [2.84, 0.066, 7.374], [6.01, 0.874, 8.364], [6.233, 4.606, 13.093], [5.057, 2.26, 6.022], [9.622, 5.495, 6.401], [9.698, 2.491, 11.203], [6.722, 1.341, 11.309], [3.342, 8.028, 7.649], [1.396, 0.926, 5.294], [5.08, 5.308, 6.59], [1.578, 7.833, 13.091], [10.164, 3.189, 14.06], [7.493, 1.018, 7.685], [2.545, 1.468, 14.438], [3.881, 3.687, 13.541], [1.676, 6.366, 6.189], [4.589, 4.193, 10.898], [6.889, 8.737, 11.501], [10.01, 3.212, 9.765], [4.261, 6.503, 5.791], [3.649, 9.296, 9.749], [9.034, 3.743, 15.096], [0.707, 5.04, 6.538], [9.153, 6.962, 12.53], [0.707, 1.94, 7.566], [1.947, 2.938, 12.156], [5.08, 1.998, 7.635], [6.961, 10.318, 11.789], [9.064, 4.728, 21.167], [5.56, 2.398, 18.863], [6.591, 6.932, 14.512], [3.812, 2.141, 22.272], [7.312, 2.142, 22.274], [2.11, 2.238, 18.752], [5.561, 6.09, 22.647], [0.177, 10.399, 14.851], [1.931, 10.183, 18.906], [5.6, 7.549, 18.333], [8.981, 7.598, 18.664], [9.018, 9.205, 17.366], [0.308, 8.865, 20.891], [9.065, 3.286, 22.696], [3.812, 8.864, 20.888], [3.445, 8.454, 17.63], [7.956, 5.49, 16.739], [3.816, 6.142, 20.688], [3.243, 5.651, 16.939], [1.995, 7.482, 19.26], [7.306, 8.863, 20.889], [9.057, 9.977, 21.174], [7.31, 6.144, 20.688], [9.058, 0.842, 22.646], [0.342, 5.216, 17.118], [0.229, 6.454, 18.64], [5.56, 9.98, 21.177], [7.317, 3.614, 20.88], [2.061, 3.283, 22.69], [0.317, 1.266, 18.542], [0.389, 2.726, 17.043], [7.411, 5.099, 14.723], [9.102, 2.327, 18.769], [0.312, 6.144, 20.687], [5.565, 4.73, 21.165], [5.561, 0.845, 22.653], [0.309, 7.387, 22.277], [9.189, 10.289, 19.058], [3.811, 7.388, 22.277], [5.495, 10.305, 18.998], [9.056, 8.532, 22.701], [5.598, 5.039, 18.725], [9.176, 3.849, 17.303], [0.606, 8.25, 17.416], [7.323, 6.469, 18.359], [0.31, 2.141, 22.271], [2.06, 6.088, 22.643], [3.814, 3.612, 20.878], [2.06, 0.842, 22.644], [0.308, 0.893, 20.687], [6.333, 9.819, 14.792], [7.291, 1.298, 18.628], [7.307, 7.388, 22.278], [10.081, 1.563, 14.145], [2.039, 3.915, 17.423], [2.06, 9.975, 21.172], [5.394, 9.274, 16.926], [3.822, 6.57, 18.59], [2.048, 4.978, 19.094], [9.116, 9.119, 15.075], [0.032, 0.143, 16.795], [4.348, 8.416, 15.309], [3.818, 0.893, 20.69], [2.06, 8.531, 22.7], [3.94, 1.265, 18.496], [2.087, 6.562, 13.862], [7.308, 0.894, 20.69], [0.312, 3.613, 20.876], [5.557, 8.535, 22.706], [2.064, 4.727, 21.165], [9.061, 6.09, 22.645], [5.563, 3.288, 22.692], [3.966, 10.259, 13.801], [5.691, 4.591, 15.849], [5.591, 3.715, 17.423], [7.398, 8.466, 14.828], [3.919, 3.063, 17.188], [1.198, 3.693, 14.476], [9.043, 5.05, 19.03], [7.235, 2.947, 17.233], [0.095, 7.692, 12.405], [4.13, 6.227, 14.81], [1.548, 9.216, 14.017]]}, "structure_after_r2SCAN": {"cell_angstrom": [10.5, 10.5, 28.0], "elements": "O O Si O O O O O O Si Si O Si Si Si O O O Si O O O Si O O O Si Si O O Si O O O Si O Si O O Si O O O O O Si O Si O Si Si O O Si Si Si O O O O O Si O O O O Si Si O O O O Hf O O Hf Hf O O Hf O O O Hf O O O O O O O O O Hf O O O Hf Hf O O Hf O Hf O O Hf O Hf O Hf O O O Hf O Hf Hf O O O O O Hf Hf O Hf Hf Hf Hf O O O O O O Hf O O O O Hf O O La O Ge Ge O O O O O La O", "tags": "01111011100000101111101111100001011011100010001001100011011011101101010121122121111122211211222211222111122221212111122222112112111111221122222211111111111", "positions_angstrom": [[4.499, 5.243, 8.119], [1.978, 2.361, 9.662], [4.984, 3.69, 12.371], [4.159, 0.632, 16.409], [2.809, 8.291, 12.034], [5.368, 9.921, 7.948], [2.842, 0.672, 11.717], [0.154, 1.338, 11.282], [8.975, 6.276, 13.761], [0.792, 3.009, 8.769], [7.914, 2.068, 6.495], [8.447, 5.785, 8.628], [2.76, 0.124, 5.754], [0.438, 2.083, 5.984], [7.731, 6.466, 9.896], [2.792, 8.955, 5.341], [7.268, 8.337, 16.418], [8.743, 6.236, 11.12], [1.834, 9.005, 17.935], [5.322, 8.466, 11.605], [7.982, 8.318, 12.508], [0.823, 3.657, 5.6], [3.878, 8.186, 10.841], [5.904, 1.283, 9.881], [6.317, 5.721, 10.004], [8.062, 2.202, 11.115], [1.793, 1.702, 11.148], [3.788, 9.513, 8.142], [1.086, 4.467, 8.05], [6.609, 2.054, 5.49], [2.963, 7.455, 6.172], [3.888, 6.69, 10.233], [4.731, 3.863, 5.864], [5.643, 2.169, 12.276], [4.757, 5.402, 9.758], [4.02, 1.155, 5.336], [2.223, 2.953, 13.62], [7.244, 10.746, 16.926], [7.385, 8.098, 9.978], [8.201, 5.135, 7.171], [9.337, 1.757, 5.742], [6.716, 5.608, 6.602], [9.715, 3.726, 12.349], [8.079, 3.522, 7.199], [2.84, 0.066, 7.374], [6.01, 0.874, 8.364], [6.048, 4.706, 13.012], [5.057, 2.26, 6.022], [9.622, 5.495, 6.401], [9.622, 2.614, 11.151], [6.686, 1.422, 11.266], [3.342, 8.028, 7.649], [1.396, 0.926, 5.294], [5.08, 5.308, 6.59], [1.51, 7.949, 13.02], [10.005, 3.401, 13.92], [7.493, 1.018, 7.685], [2.078, 1.497, 14.353], [3.77, 3.558, 13.527], [1.676, 6.366, 6.189], [4.484, 4.2, 10.87], [6.9, 8.818, 11.366], [9.976, 3.244, 9.691], [4.261, 6.503, 5.791], [3.603, 9.334, 9.744], [8.865, 3.964, 14.921], [0.707, 5.04, 6.538], [9.163, 7.092, 12.429], [0.707, 1.94, 7.566], [1.821, 3.046, 12.075], [5.08, 1.998, 7.635], [7.024, 10.392, 11.623], [8.905, 5.028, 20.893], [5.379, 2.654, 18.604], [6.527, 7.168, 14.243], [3.653, 2.441, 21.998], [7.153, 2.442, 22.0], [1.974, 2.519, 18.471], [5.402, 6.39, 22.373], [0.208, 10.725, 14.636], [1.79, 10.469, 18.642], [5.473, 7.822, 18.099], [8.85, 7.897, 18.398], [8.908, 9.49, 17.086], [0.149, 9.164, 20.617], [8.906, 3.585, 22.422], [3.653, 9.163, 20.614], [3.321, 8.749, 17.408], [7.811, 5.76, 16.522], [3.657, 6.442, 20.415], [3.108, 5.924, 16.685], [1.846, 7.773, 19.012], [7.147, 9.162, 20.615], [8.898, 10.276, 20.9], [7.151, 6.443, 20.415], [8.898, 1.142, 22.372], [0.182, 5.494, 16.862], [0.09, 6.749, 18.365], [5.401, 10.28, 20.903], [7.158, 3.913, 20.606], [1.902, 3.583, 22.416], [0.163, 1.556, 18.29], [0.22, 3.007, 16.815], [7.291, 5.351, 14.552], [8.937, 2.618, 18.538], [0.153, 6.444, 20.413], [5.406, 5.03, 20.891], [5.402, 1.145, 22.379], [0.15, 7.687, 22.003], [9.031, 10.592, 18.783], [3.652, 7.688, 22.003], [5.328, 10.577, 18.718], [8.897, 8.831, 22.427], [5.432, 5.313, 18.501], [9.019, 4.123, 17.091], [0.481, 8.529, 17.152], [7.198, 6.757, 18.13], [0.151, 2.44, 21.997], [1.901, 6.388, 22.369], [3.655, 3.912, 20.605], [1.901, 1.141, 22.37], [0.149, 1.193, 20.414], [6.26, 10.039, 14.498], [7.143, 1.581, 18.359], [7.148, 7.687, 22.004], [9.83, 1.789, 13.966], [1.88, 4.2, 17.151], [1.901, 10.275, 20.898], [5.335, 9.522, 16.737], [3.672, 6.85, 18.327], [1.894, 5.269, 18.819], [9.057, 9.4, 14.86], [-0.066, 0.426, 16.565], [4.295, 8.598, 15.143], [3.659, 1.193, 20.416], [1.901, 8.831, 22.426], [3.776, 1.519, 18.185], [1.915, 6.657, 13.815], [7.149, 1.193, 20.416], [0.153, 3.913, 20.603], [5.398, 8.834, 22.432], [1.905, 5.027, 20.891], [8.902, 6.39, 22.371], [5.404, 3.587, 22.418], [3.912, 10.436, 13.787], [5.546, 4.907, 15.67], [5.421, 3.989, 17.2], [7.36, 8.71, 14.573], [3.761, 3.316, 16.891], [1.058, 3.858, 14.367], [8.894, 5.355, 18.782], [7.071, 3.226, 16.998], [0.098, 7.804, 12.205], [4.047, 6.443, 14.554], [1.454, 9.337, 13.89]]}, "run_times": ["melt and quench of 2 cells with the learned potential PET-MAD, 64 runs (155 atoms): 2,180 to 5,433 s each on 4 vCPUs (AMD EPYC, Intel Xeon).", "r²SCAN relaxation, 128 runs (155 atoms): 104 to 811 s each on 16 vCPUs (AMD EPYC, Intel Xeon).", "HSE06 single point, 4 runs (155 atoms): 494 to 588 s each on 16 vCPUs (AMD EPYC)."]}